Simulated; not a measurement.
{"subject": "Diffusion of F as an interstitial, at charge 0, along the Σ5 (210)[001] symmetric tilt boundary of Si (diamond)", "series": ["Interstitials diffusing along the Σ5 (210)[001] symmetric tilt boundary of Si (diamond), in which the moving element or its charge changes", "Diffusion of F as an interstitial, at charge 0, along grain boundaries of Si (diamond), in which the boundary changes"], "method": "Plane-wave PAW r²SCAN, at a cutoff of 570 eV, with no spin–orbit coupling, zero-point energy, tunnelling or entropy. The periodic cell has 144 sites and one defect, 10.2 Å from its images. Its size is fixed, as are the atoms at its second boundary, 14.6 Å away. The perfect crystal's cell has 216 sites, and meshes that are about as dense. A learned potential proposed the defect's forms and the hops between them, some of several atoms at once, within about 4.5 Å of the boundary. An optimiser of ours then relaxed on r²SCAN's forces the forms that might be lowest, and the forms and saddles of the lowest routes, aiming at 0.03 eV/Å, on 5 k-points and with a Gaussian smearing of 0.01 eV. Hops in which atoms pass from site to site in a ring round the cell were left out. Each relaxed hop was traced from end to end, in steps that move no atom by more than about 0.7 Å, so a short one may have no points but its ends and its top. No frequencies were calculated. Each energy is a single point on 5 k-points, with a search for lower electronic states, extrapolated from a smearing of 0.01 eV. In the hybrids that search is the program's lighter one. The other methods are such single points on r²SCAN's deciding structures, on 5 k-points, scaled to their own volume of Si: HSE06 (510 eV, lengths × 0.999), DD-PBE0 (510 eV, lengths × 1.0024) and PBEsol (510 eV, lengths × 0.9978). Lengths, charges and moments are r²SCAN's. DD-PBE0 is a dielectric-dependent hybrid, whose share of exact exchange, 0.085, is one over r²SCAN's electronic permittivity of the host. Levels are means over the k-points, counted from the perfect crystal's valence edge. One with little share near the defect is the host's. A route is a chain of hops that carries F on without end, at least partly along the named direction, and its migration barrier is its highest point over that defect's lowest form. Each migration barrier counts from the lowest state in its own cell, so where the boundary binds the mover it can have a higher one than the crystal and still carry more.", "known_errors": "In random cases with a gap, a second search, twice as hard and on another potential, changed the easiest direction's value by 0.14 eV on average (10% of the mean value), and by over 0.1 eV in 2 of 12, and the other direction's by 0.05 eV on average (3% of the mean value), and by over 0.1 eV in 1 of 10. In tests, mostly of metals' grain boundaries, a new search in a cell of about twice the area changed the easiest direction's value by 0.15 eV on average (8% of the mean value), and by over 0.1 eV in 7 of 12, and the other direction's by 0.13 eV on average (6% of the mean value), and by over 0.1 eV in 3 of 11. One ordered boundary or interface at 0 K isn't a real one, which is more disordered and has many routes.", "lab_check": "Too few measurements could be compared to pass or fail our migration barriers in semiconductors. The mean error of r²SCAN was 1.39 eV for 5 activation energies of guests in polycrystalline Si, two of them of one guest (51% of their size, with 4 of ours too low). A dopant's measured one includes the cost of forming the defect that carries it, which a migration barrier doesn't. Counted instead from the dopant on its site, as we did only afterwards, As's two values are 30 and 33% too low.", "clean_boundary": {"method": "r²SCAN", "crystal": "diamond", "sigma": 5, "disorientation_deg": 36.87, "energy_J_m2": 0.424, "excess_volume_A": 0.03, "work_of_separation_J_m2": 2.96, "roomiest_hole_radius_A": 2.53, "roomiest_hole_radius_in_the_bulk_A": 2.36, "repeat_in_coincidence_cells": 1, "found_by": "A search of 1,396 trials on interatomic potentials, ranked by the learned PET-MAD, varied the grains' slide, the boundary's number of atoms and its repeat, at the crystal's composition. r²SCAN relaxed the lowest candidates, and this is the lowest of those that ended soundly, or the simplest that ties with it."}, "gap_of_the_perfect_crystal_eV": {"r²SCAN": 0.77, "HSE06": 1.14, "DD-PBE0": 0.99, "PBEsol": 0.47}, "doubts": ["Some of these results are doubtful; see the notes after them."], "in_the_perfect_crystal": [{"defect": "F as an interstitial", "searched": {"PET-MAD": {"starts": 51, "forms": 2, "paths": 10}, "r²SCAN": {"forms": 2, "paths": 2, "further_tops_looked_at": 6}}, "forms": [{"form": "A", "F": {"neighbours_A": {"Si": [1.75, 1.75]}, "next_atom_beyond_those_A": 3.09, "Voronoi_volume_A3": 20.2, "moment_muB": 0.0}, "levels": {"r²SCAN": {"highest_filled": {"eV": 0.97, "share_near_the_defect": 0.04}, "lowest_empty": {"eV": 0.97, "share_near_the_defect": 0.03}, "cell_moment_muB": 0.33}, "HSE06": {"highest_filled": {"eV": 1.26, "share_near_the_defect": 0.16}, "lowest_empty": {"eV": 1.33, "share_near_the_defect": 0.04}, "cell_moment_muB": 0.5}}, "over_the_lowest_form_eV": {"r²SCAN": 0.0}}, {"form": "B", "F": {"neighbours_A": {"Si": [1.92]}, "next_atom_beyond_those_A": 2.47, "Voronoi_volume_A3": 14.6, "Bader_charge_e": -0.9, "moment_muB": 0.0}, "levels": {"r²SCAN": {"highest_filled": {"eV": -0.11, "share_near_the_defect": 0.09}, "lowest_empty": {"eV": 0.99, "share_near_the_defect": 0.03}}}, "over_the_lowest_form_eV": {"r²SCAN": 0.34}}], "main_hops": [{"hop": 1, "between_forms": ["B", "B"], "atoms_that_move_A": [["F", 0.39]], "F_at_the_top": {"neighbours_A": {"Si": [2.11, 2.4, 2.41, 2.41, 2.71, 2.71, 2.71, 2.82, 2.82, 2.82]}, "next_atom_beyond_those_A": 4.47, "Voronoi_volume_A3": 14.7, "Bader_charge_e": -0.87, "moment_muB": 0.0}, "levels": {"r²SCAN": {"highest_filled": {"eV": -0.12, "share_near_the_defect": 0.07}, "lowest_empty": {"eV": 0.99, "share_near_the_defect": 0.03}}}, "top_over_its_two_ends_eV": {"r²SCAN": [0.0, 0.0]}, "top_over_the_lowest_form_eV": {"r²SCAN": 0.34}}, {"hop": 2, "between_forms": ["A", "B"], "atoms_that_move_A": [["F", 2.03]], "F_at_the_top": {"neighbours_A": {"Si": [1.74]}, "next_atom_beyond_those_A": 2.28, "Voronoi_volume_A3": 15.8, "Bader_charge_e": -0.95, "moment_muB": 0.09}, "levels": {"r²SCAN": {"highest_filled": {"eV": -0.01, "share_near_the_defect": 0.43}, "lowest_empty": {"eV": 0.67, "share_near_the_defect": 0.58}, "cell_moment_muB": 1.0}, "HSE06": {"highest_filled": {"eV": 0.04, "share_near_the_defect": 0.47}, "lowest_empty": {"eV": 1.01, "share_near_the_defect": 0.6}, "cell_moment_muB": 1.0}}, "top_over_its_two_ends_eV": {"r²SCAN": [0.77, 0.43]}, "top_over_the_lowest_form_eV": {"r²SCAN": 0.77}}], "lowest_route_in_any_direction": {"hops_in_a_repeat": 3, "repeat_A": 3.85, "highest_hop": 2, "migration_barrier_eV": {"r²SCAN": 0.77, "HSE06": 0.77, "DD-PBE0": 0.72, "PBEsol": 0.81}}}], "at_the_boundary": [{"defect": "F as an interstitial", "searched": {"PET-MAD": {"starts": 116, "forms": 39, "paths": 479}, "r²SCAN": {"forms": 9, "paths": 8, "further_tops_looked_at": 53}}, "forms": [{"form": "A", "F": {"height_A": 0.57, "neighbours_A": {"Si": [1.65]}, "next_atom_beyond_those_A": 2.56, "Voronoi_volume_A3": 19.8, "moment_muB": 0.02}, "host_atoms_well_off_their_sites": 1, "levels": {"r²SCAN": {"highest_filled": {"eV": 0.1, "share_near_the_defect": 0.45}, "lowest_empty": {"eV": 0.78, "share_near_the_defect": 0.39}, "cell_moment_muB": 1.0}, "HSE06": {"highest_filled": {"eV": 0.21, "share_near_the_defect": 0.47}, "lowest_empty": {"eV": 1.12, "share_near_the_defect": 0.4}, "cell_moment_muB": 1.0}}, "over_the_lowest_form_eV": {"r²SCAN": 0.0}}, {"form": "B", "F": {"height_A": 1.07, "neighbours_A": {"Si": [1.7]}, "next_atom_beyond_those_A": 2.57, "Voronoi_volume_A3": 17.4, "Bader_charge_e": -0.92, "moment_muB": 0.03}, "levels": {"r²SCAN": {"highest_filled": {"eV": -0.33, "share_near_the_defect": 0.19}, "lowest_empty": {"eV": -0.06, "share_near_the_defect": 0.36}, "cell_moment_muB": 1.0}, "HSE06": {"highest_filled": {"eV": -0.34, "share_near_the_defect": 0.16}, "lowest_empty": {"eV": 0.21, "share_near_the_defect": 0.39}, "cell_moment_muB": 1.0}}, "over_the_lowest_form_eV": {"r²SCAN": 0.03}}, {"form": "C", "F": {"height_A": 0.0, "neighbours_A": {"Si": [1.8, 1.81]}, "next_atom_beyond_those_A": 3.02, "Voronoi_volume_A3": 21.1, "moment_muB": -0.0}, "levels": {"r²SCAN": {"highest_filled": {"eV": 0.98, "share_near_the_defect": 0.17}, "lowest_empty": {"eV": 1.09, "share_near_the_defect": 0.09}}}, "over_the_lowest_form_eV": {"r²SCAN": 0.05}}, {"form": "D", "F": {"height_A": 1.77, "neighbours_A": {"Si": [1.8, 1.82]}, "next_atom_beyond_those_A": 3.06, "Voronoi_volume_A3": 20.0, "moment_muB": 0.0}, "levels": {"r²SCAN": {"highest_filled": {"eV": 1.12, "share_near_the_defect": 0.13}, "lowest_empty": {"eV": 1.13, "share_near_the_defect": 0.13}, "cell_moment_muB": 0.1}}, "over_the_lowest_form_eV": {"r²SCAN": 0.11}}, {"form": "E", "F": {"height_A": 0.95, "neighbours_A": {"Si": [1.72]}, "next_atom_beyond_those_A": 2.38, "Voronoi_volume_A3": 17.3, "moment_muB": 0.03}, "levels": {"r²SCAN": {"highest_filled": {"eV": -0.29, "share_near_the_defect": 0.21}, "lowest_empty": {"eV": 0.18, "share_near_the_defect": 0.31}, "cell_moment_muB": 1.0}}, "over_the_lowest_form_eV": {"r²SCAN": 0.27}}, {"form": "F", "F": {"height_A": 1.83, "neighbours_A": {"Si": [1.76, 1.8]}, "next_atom_beyond_those_A": 2.77, "Voronoi_volume_A3": 18.4, "moment_muB": -0.0}, "levels": {"r²SCAN": {"highest_filled": {"eV": 0.98, "share_near_the_defect": 0.23}, "lowest_empty": {"eV": 1.09, "share_near_the_defect": 0.08}, "cell_moment_muB": -0.2}}, "over_the_lowest_form_eV": {"r²SCAN": 0.7}}, {"form": "G", "F": {"height_A": 2.49, "neighbours_A": {"Si": [1.79]}, "next_atom_beyond_those_A": 2.43, "Voronoi_volume_A3": 14.3, "moment_muB": 0.01}, "levels": {"r²SCAN": {"highest_filled": {"eV": -0.2, "share_near_the_defect": 0.31}, "lowest_empty": {"eV": 1.09, "share_near_the_defect": 0.03}, "cell_moment_muB": 0.5}}, "over_the_lowest_form_eV": {"r²SCAN": 1.13}}], "main_hops": [{"hop": 1, "between_forms": ["C", "B"], "atoms_that_move_A": [["F", 1.64]], "F_at_the_top": {"height_A": 0.12, "neighbours_A": {"Si": [1.71, 2.04]}, "next_atom_beyond_those_A": 3.0, "Voronoi_volume_A3": 21.4, "moment_muB": 0.03}, "levels": {"r²SCAN": {"highest_filled": {"eV": 0.88, "share_near_the_defect": 0.38}, "lowest_empty": {"eV": 1.03, "share_near_the_defect": 0.15}, "cell_moment_muB": 0.98}}, "top_over_its_two_ends_eV": {"r²SCAN": [0.07, 0.09]}, "top_over_the_lowest_form_eV": {"r²SCAN": 0.12}}, {"hop": 2, "between_forms": ["D", "B"], "atoms_that_move_A": [["F", 1.76]], "F_at_the_top": {"height_A": 1.15, "neighbours_A": {"Si": [1.7]}, "next_atom_beyond_those_A": 2.61, "Voronoi_volume_A3": 17.9, "Bader_charge_e": -0.93, "moment_muB": 0.05}, "levels": {"r²SCAN": {"highest_filled": {"eV": -0.3, "share_near_the_defect": 0.32}, "lowest_empty": {"eV": 0.13, "share_near_the_defect": 0.58}, "cell_moment_muB": 1.0}}, "top_over_its_two_ends_eV": {"r²SCAN": [0.15, 0.22]}, "top_over_the_lowest_form_eV": {"r²SCAN": 0.26}}, {"hop": 3, "between_forms": ["B", "E"], "atoms_that_move_A": [["Si", 0.5]], "Si_at_the_top": {"height_A": 0.21, "neighbours_A": {"F": [1.72]}, "next_atom_beyond_those_A": 2.36, "Voronoi_volume_A3": 16.4, "moment_muB": 0.11}, "levels": {"r²SCAN": {"highest_filled": {"eV": -0.29, "share_near_the_defect": 0.32}, "lowest_empty": {"eV": 0.18, "share_near_the_defect": 0.56}, "cell_moment_muB": 1.0}}, "top": "Its higher end, as no barrier was found between the two.", "top_over_its_two_ends_eV": {"r²SCAN": [0.24, 0.0]}, "top_over_the_lowest_form_eV": {"r²SCAN": 0.27}}, {"hop": 4, "between_forms": ["B", "E"], "atoms_that_move_A": [["F", 3.69]], "F_at_the_top": {"height_A": 0.01, "neighbours_A": {"Si": [1.72]}, "next_atom_beyond_those_A": 2.55, "Voronoi_volume_A3": 17.9, "moment_muB": 0.04}, "levels": {"r²SCAN": {"highest_filled": {"eV": -0.08, "share_near_the_defect": 0.54}, "lowest_empty": {"eV": 0.22, "share_near_the_defect": 0.62}, "cell_moment_muB": 1.0}, "HSE06": {"highest_filled": {"eV": -0.06, "share_near_the_defect": 0.55}, "lowest_empty": {"eV": 0.52, "share_near_the_defect": 0.65}, "cell_moment_muB": 1.0}}, "top_over_its_two_ends_eV": {"r²SCAN": [0.42, 0.18]}, "top_over_the_lowest_form_eV": {"r²SCAN": 0.45}}, {"hop": 5, "between_forms": ["F", "B"], "atoms_that_move_A": [["F", 2.33]], "F_at_the_top": {"height_A": 1.48, "neighbours_A": {"Si": [1.68]}, "next_atom_beyond_those_A": 2.3, "Voronoi_volume_A3": 17.4, "moment_muB": 0.05}, "levels": {"r²SCAN": {"highest_filled": {"eV": 0.41, "share_near_the_defect": 0.54}, "lowest_empty": {"eV": 1.02, "share_near_the_defect": 0.26}, "cell_moment_muB": 1.0}}, "top_over_its_two_ends_eV": {"r²SCAN": [0.16, 0.83]}, "top_over_the_lowest_form_eV": {"r²SCAN": 0.86}}, {"hop": 6, "between_forms": ["F", "G"], "atoms_that_move_A": [["F", 1.92]], "F_at_the_top": {"height_A": 2.36, "neighbours_A": {"Si": [2.05, 2.14]}, "next_atom_beyond_those_A": 2.49, "Voronoi_volume_A3": 14.3, "Bader_charge_e": -0.89, "moment_muB": -0.01}, "levels": {"r²SCAN": {"highest_filled": {"eV": -0.22, "share_near_the_defect": 0.4}, "lowest_empty": {"eV": 1.08, "share_near_the_defect": 0.03}, "cell_moment_muB": -0.2}}, "top_over_its_two_ends_eV": {"r²SCAN": [0.53, 0.1]}, "top_over_the_lowest_form_eV": {"r²SCAN": 1.23}}, {"hop": 7, "between_forms": ["D", "G"], "atoms_that_move_A": [["F", 2.26]], "F_at_the_top": {"height_A": 2.41, "neighbours_A": {"Si": [1.73]}, "next_atom_beyond_those_A": 2.4, "Voronoi_volume_A3": 14.8, "moment_muB": 0.05}, "levels": {"r²SCAN": {"highest_filled": {"eV": -0.29, "share_near_the_defect": 0.31}, "lowest_empty": {"eV": 0.01, "share_near_the_defect": 0.55}, "cell_moment_muB": 1.0}, "HSE06": {"highest_filled": {"eV": -0.3, "share_near_the_defect": 0.28}, "lowest_empty": {"eV": 0.28, "share_near_the_defect": 0.61}, "cell_moment_muB": 1.0}}, "top_over_its_two_ends_eV": {"r²SCAN": [1.19, 0.17]}, "top_over_the_lowest_form_eV": {"r²SCAN": 1.29}}], "lowest_route_along_[001]": {"hops_in_a_repeat": 4, "repeat_A": {"[001]": 5.44, "[1-20]": 0.0}, "highest_hop": 4, "migration_barrier_eV": {"r²SCAN": 0.45, "HSE06": 0.5, "DD-PBE0": 0.42, "PBEsol": 0.38}}, "lowest_route_along_[1-20]": {"hops_in_a_repeat": 4, "repeat_A": {"[001]": 2.72, "[1-20]": 6.09}, "highest_hop": 7, "migration_barrier_eV": {"r²SCAN": 1.29, "HSE06": 1.34, "DD-PBE0": 1.22, "PBEsol": 1.18}}}], "result": {"in the perfect crystal": {"migration_barrier_eV": {"r²SCAN": 0.77, "HSE06": 0.77, "DD-PBE0": 0.72, "PBEsol": 0.81}}, "along [001]": {"migration_barrier_eV": {"r²SCAN": 0.45, "HSE06": 0.5, "DD-PBE0": 0.42, "PBEsol": 0.38}}, "along [1-20]": {"migration_barrier_eV": {"r²SCAN": 1.29, "HSE06": 1.34, "DD-PBE0": 1.22, "PBEsol": 1.18}}, "segregation_energy_eV_negative_if_bound": {"r²SCAN": -0.64, "HSE06": -0.64, "DD-PBE0": -0.6, "PBEsol": -0.51}, "easiest_top_over_the_lowest_state_in_the_perfect_crystal_eV": {"r²SCAN": -0.18, "HSE06": -0.14, "DD-PBE0": -0.19, "PBEsol": -0.13}, "easiest_direction_less_the_perfect_crystal_eV": {"r²SCAN": -0.32, "HSE06": -0.28, "DD-PBE0": -0.3, "PBEsol": -0.43}, "agreement": "The methods agree on the sign. In r²SCAN, HSE06, DD-PBE0 and PBEsol the migration barrier is lower along the boundary. They span 0.15 eV, or 35% of the largest.", "with_the_segregation_energy_counted": {"about": "That difference plus the segregation energy is the change in the activation energy of the flux that this defect carries, while it's dilute and in equilibrium with the perfect crystal. A strongly bound one soon fills its sites, and then gains less. Another defect may carry more.", "easiest_direction_less_the_perfect_crystal_eV": {"r²SCAN": -0.95, "HSE06": -0.92, "DD-PBE0": -0.91, "PBEsol": -0.94}, "agreement": "The methods agree on the sign. In r²SCAN, HSE06, DD-PBE0 and PBEsol that flux has a lower activation energy along the boundary. They span 0.04 eV, or 4% of the largest."}, "log10_rates": {"about": "The common logarithm of (kT/h) exp(−E/kT), per second, with that migration barrier as E. The prefactor is assumed, and entropies and correlation are left out, so it may be off by a few powers of ten. It's for a defect that is already there.", "at_400_C": {"easiest direction": {"r²SCAN": 9.8, "HSE06": 9.4, "DD-PBE0": 10.0, "PBEsol": 10.3, "spread": 0.9}, "perfect crystal": {"r²SCAN": 7.4, "HSE06": 7.4, "DD-PBE0": 7.8, "PBEsol": 7.1, "spread": 0.7}}, "at_1000_C": {"easiest direction": {"r²SCAN": 11.6, "HSE06": 11.4, "DD-PBE0": 11.8, "PBEsol": 11.9, "spread": 0.5}, "perfect crystal": {"r²SCAN": 10.4, "HSE06": 10.4, "DD-PBE0": 10.6, "PBEsol": 10.2, "spread": 0.4}}}}, "structures": {"of": "F as an interstitial, at the boundary, relaxed in r²SCAN", "cell_A": [[8.1664, 6.0868, 0.0], [-8.1664, 6.0868, 0.0], [0.0, 0.0, 29.2771]], "boundary_at_z_A": 14.64, "symbols": "Si Si Si Si Si Si Si Si Si Si Si Si Si Si Si Si Si Si Si Si Si Si Si Si Si Si Si Si Si Si Si Si Si Si Si Si Si Si Si Si Si Si Si Si Si Si Si Si Si Si Si Si Si Si Si Si Si Si Si Si Si Si Si Si Si Si Si Si Si Si Si Si Si Si Si Si Si Si Si Si Si Si Si Si Si Si Si Si Si Si Si Si Si Si Si Si Si Si Si Si Si Si Si Si Si Si Si Si Si Si Si Si Si Si Si Si Si Si Si Si Si Si Si Si Si Si Si Si Si Si Si Si Si Si Si Si Si Si Si Si Si Si Si Si F", "lowest_form_A": [[2.72, 2.88, 0.0], [-0.91, 4.26, 0.76], [0.48, 0.05, 1.11], [1.75, 1.85, 1.86], [3.69, 1.85, 27.41], [4.97, 0.05, 28.17], [0.91, 4.26, 28.52], [0.0, 8.96, 0.0], [-3.63, 10.34, 0.76], [-2.25, 6.14, 1.11], [-0.97, 7.94, 1.86], [0.97, 7.94, 27.41], [2.25, 6.14, 28.17], [-1.81, 10.34, 28.52], [5.44, 8.96, 0.0], [1.81, 10.34, 0.76], [3.2, 6.14, 1.11], [4.47, 7.94, 1.86], [6.42, 7.94, 27.41], [7.69, 6.14, 28.17], [3.63, 10.34, 28.52], [0.38, 3.62, 2.58], [1.78, 5.49, 2.96], [3.15, 1.21, 3.65], [-0.98, 3.03, 4.36], [3.11, 4.89, 4.84], [1.78, 0.6, 5.47], [0.42, 2.42, 6.15], [1.76, 4.28, 6.68], [3.12, 0.0, 7.32], [4.49, 1.8, 7.96], [3.13, 3.66, 8.49], [-0.94, 5.48, 9.16], [0.4, 1.2, 9.81], [1.77, 3.05, 10.32], [0.44, 4.87, 11.0], [4.52, 0.61, 11.67], [3.11, 2.44, 12.14], [-0.98, 4.28, 12.8], [-2.24, 6.13, 13.54], [1.67, 1.71, 13.85], [-0.03, 3.2, 14.64], [3.28, 1.7, 15.55], [2.27, 6.0, 15.73], [0.94, 4.22, 16.5], [2.18, 2.44, 17.4], [0.87, 0.57, 17.74], [-0.45, 4.9, 18.28], [3.69, 3.07, 19.03], [-0.47, 1.18, 19.56], [0.94, 5.48, 20.11], [2.29, 3.68, 20.81], [0.94, 1.81, 21.34], [2.32, 0.0, 21.97], [-1.76, 4.28, 22.61], [-0.42, 2.42, 23.15], [3.67, 0.6, 23.81], [2.32, 4.89, 24.46], [0.97, 3.03, 24.92], [2.29, 1.21, 25.63], [-1.78, 5.49, 26.33], [-0.38, 3.62, 26.7], [-2.34, 9.71, 2.58], [-0.94, 11.58, 2.95], [0.43, 7.3, 3.65], [-3.7, 9.12, 4.37], [0.4, 10.98, 4.82], [-0.95, 6.69, 5.48], [-2.3, 8.51, 6.15], [-0.94, 10.37, 6.65], [0.4, 6.09, 7.32], [1.78, 7.89, 7.95], [0.44, 9.76, 8.46], [-3.66, 11.56, 9.07], [-2.32, 7.29, 9.8], [-0.95, 9.15, 10.25], [-2.31, 10.98, 10.9], [1.87, 6.63, 11.63], [0.5, 8.51, 11.96], [-3.63, 10.32, 12.72], [-4.92, 12.1, 13.51], [-0.75, 7.93, 13.79], [-1.88, 9.92, 14.22], [0.97, 7.9, 15.4], [-0.45, 12.17, 15.85], [-1.68, 10.33, 16.51], [-0.34, 8.55, 17.21], [-1.8, 6.72, 17.6], [-3.16, 10.96, 18.25], [0.99, 9.13, 19.01], [-3.12, 7.29, 19.49], [-1.82, 11.54, 20.13], [-0.42, 9.75, 20.79], [-1.76, 7.89, 21.32], [-0.4, 6.09, 21.96], [-4.51, 10.36, 22.63], [-3.14, 8.51, 23.13], [0.95, 6.69, 23.8], [-0.39, 10.98, 24.44], [-1.75, 9.12, 24.91], [-0.43, 7.3, 25.63], [-4.5, 11.58, 26.33], [-3.1, 9.71, 26.7], [3.1, 9.71, 2.58], [4.5, 11.58, 2.95], [5.88, 7.3, 3.63], [1.75, 9.11, 4.36], [5.83, 10.98, 4.83], [4.5, 6.7, 5.45], [3.15, 8.5, 6.14], [4.49, 10.37, 6.67], [5.87, 6.09, 7.27], [7.22, 7.9, 7.97], [5.87, 9.76, 8.48], [1.78, 11.57, 9.16], [3.16, 7.26, 9.76], [4.47, 9.15, 10.27], [3.16, 10.98, 10.99], [7.19, 6.68, 11.66], [5.83, 8.58, 12.06], [1.76, 10.31, 12.76], [0.3, 11.97, 13.54], [4.54, 7.92, 13.88], [2.74, 9.31, 14.64], [6.34, 7.92, 15.42], [4.95, 12.23, 15.74], [3.69, 10.38, 16.49], [5.04, 8.59, 17.22], [3.66, 6.69, 17.58], [2.3, 10.96, 18.31], [6.4, 9.16, 19.01], [2.34, 7.27, 19.47], [3.67, 11.58, 20.13], [5.02, 9.76, 20.8], [3.68, 7.88, 21.32], [5.03, 6.07, 21.98], [0.96, 10.37, 22.6], [2.3, 8.5, 23.13], [6.39, 6.68, 23.8], [5.05, 10.98, 24.45], [3.7, 9.11, 24.91], [5.02, 7.3, 25.63], [0.94, 11.58, 26.32], [2.34, 9.7, 26.7], [4.03, 3.13, 15.2]], "top_of_the_easiest_route_A": [[2.72, 2.88, 0.0], [-0.91, 4.26, 0.76], [0.48, 0.05, 1.11], [1.75, 1.85, 1.86], [3.69, 1.85, 27.41], [4.97, 0.05, 28.17], [0.91, 4.26, 28.52], [0.0, 8.96, 0.0], [-3.63, 10.34, 0.76], [-2.25, 6.14, 1.11], [-0.97, 7.94, 1.86], [0.97, 7.94, 27.41], [2.25, 6.14, 28.17], [-1.81, 10.34, 28.52], [5.44, 8.96, 0.0], [1.81, 10.34, 0.76], [3.2, 6.14, 1.11], [4.47, 7.94, 1.86], [6.42, 7.94, 27.41], [7.69, 6.14, 28.17], [3.63, 10.34, 28.52], [0.38, 3.62, 2.58], [1.77, 5.49, 2.95], [3.14, 1.2, 3.64], [-0.99, 3.03, 4.36], [3.09, 4.89, 4.83], [1.74, 0.6, 5.45], [0.4, 2.41, 6.14], [1.74, 4.28, 6.67], [3.08, -0.01, 7.29], [4.44, 1.79, 7.95], [3.11, 3.67, 8.48], [-0.98, 5.48, 9.16], [0.36, 1.19, 9.79], [1.73, 3.04, 10.27], [0.42, 4.86, 10.98], [4.47, 0.6, 11.72], [3.08, 2.5, 12.08], [-0.96, 4.25, 12.78], [-2.25, 6.03, 13.58], [1.8, 1.81, 13.88], [0.02, 3.22, 14.64], [3.65, 1.81, 15.4], [2.25, 6.14, 15.74], [1.0, 4.29, 16.48], [2.36, 2.5, 17.2], [0.97, 0.6, 17.56], [-0.38, 4.88, 18.3], [3.72, 3.04, 19.01], [-0.32, 1.16, 19.48], [0.98, 5.48, 20.13], [2.33, 3.67, 20.8], [1.01, 1.79, 21.33], [2.37, -0.01, 21.99], [-1.74, 4.28, 22.62], [-0.39, 2.41, 23.13], [3.7, 0.6, 23.82], [2.35, 4.89, 24.44], [0.99, 3.03, 24.91], [2.3, 1.21, 25.64], [-1.77, 5.49, 26.33], [-0.37, 3.62, 26.7], [-2.35, 9.7, 2.58], [-0.95, 11.58, 2.94], [0.42, 7.29, 3.65], [-3.72, 9.11, 4.36], [0.36, 10.98, 4.82], [-0.97, 6.69, 5.47], [-2.33, 8.49, 6.15], [-0.99, 10.37, 6.66], [0.37, 6.09, 7.32], [1.74, 7.89, 7.95], [0.38, 9.75, 8.48], [-3.71, 11.57, 9.15], [-2.41, 7.25, 9.79], [-1.08, 9.13, 10.21], [-2.34, 10.97, 10.98], [1.76, 6.67, 11.65], [0.26, 8.46, 11.96], [-3.72, 10.38, 12.8], [-4.98, 12.23, 13.53], [-0.93, 7.94, 13.88], [-2.74, 9.31, 14.64], [0.91, 8.06, 15.4], [-0.47, 12.12, 15.7], [-1.76, 10.34, 16.5], [-0.38, 8.59, 17.24], [-1.74, 6.69, 17.62], [-3.14, 10.95, 18.3], [1.0, 9.16, 19.03], [-3.09, 7.28, 19.49], [-1.75, 11.57, 20.12], [-0.4, 9.76, 20.81], [-1.74, 7.89, 21.33], [-0.37, 6.08, 21.96], [-4.46, 10.37, 22.61], [-3.12, 8.5, 23.14], [0.97, 6.69, 23.81], [-0.37, 10.98, 24.45], [-1.73, 9.12, 24.92], [-0.42, 7.29, 25.63], [-4.5, 11.58, 26.33], [-3.1, 9.7, 26.7], [3.1, 9.7, 2.58], [4.5, 11.58, 2.95], [5.86, 7.29, 3.65], [1.73, 9.12, 4.36], [5.82, 10.98, 4.83], [4.47, 6.69, 5.47], [3.12, 8.5, 6.14], [4.46, 10.37, 6.66], [5.82, 6.08, 7.31], [7.19, 7.89, 7.95], [5.84, 9.76, 8.47], [1.74, 11.57, 9.14], [3.09, 7.29, 9.79], [4.45, 9.16, 10.25], [3.11, 10.96, 10.96], [7.19, 6.69, 11.66], [5.82, 8.59, 12.03], [1.6, 10.21, 12.59], [0.46, 12.09, 13.46], [4.53, 8.06, 13.88], [2.72, 9.52, 14.63], [6.37, 7.94, 15.39], [4.99, 12.09, 15.82], [3.84, 10.21, 16.69], [5.18, 8.46, 17.31], [3.68, 6.67, 17.62], [2.33, 10.96, 18.31], [6.52, 9.13, 19.06], [2.35, 7.29, 19.49], [3.71, 11.57, 20.14], [5.07, 9.75, 20.8], [3.71, 7.89, 21.32], [5.08, 6.09, 21.96], [0.98, 10.37, 22.62], [2.33, 8.5, 23.13], [6.41, 6.69, 23.81], [5.08, 10.98, 24.46], [3.71, 9.12, 24.92], [5.03, 7.29, 25.63], [0.95, 11.58, 26.33], [2.35, 9.7, 26.7], [-5.43, 5.15, 14.63]]}, "notes_on_the_results": {"doubts": ["For F as an interstitial, in the perfect crystal: in r²SCAN, HSE06, DD-PBE0 and PBEsol, its lowest form has a filled level above the crystal's conduction edge, so the defect's own charge there may not be the cell's.", "For F as an interstitial, in the perfect crystal: in DD-PBE0, the program doubts its electronic state at its lowest form."]}, "run_times": ["search for forms and paths on the learned potential PET-MAD (145 atoms): 4,622 s on 16 vCPUs (AMD EPYC).", "r²SCAN relaxations of forms, paths and saddles in the DFT code, 19 runs (145 atoms): 21 to 291 s each on one H100.", "search for forms and paths on the learned potential PET-MAD, 19 runs (145 to 217 atoms): 3 to 1,509 s each on 8 vCPUs (AMD EPYC, Intel Xeon).", "force constants on the learned potential PET-MAD, from which DFT's optimiser starts, 6 runs (145 atoms): 37 to 79 s each on 8 vCPUs (AMD EPYC, Intel Xeon).", "r²SCAN single point, with a search for lower electronic states, in the DFT code, 14 runs (145 atoms): 24 to 47 s each on one H100.", "HSE06 stresses of the perfect crystal, for its lattice, in the DFT code (2 atoms): 7 s on 16 vCPUs (AMD EPYC).", "HSE06 single point, with a search for lower electronic states, in the DFT code, 6 runs (145 to 217 atoms): 38 to 77 s each on one H100.", "r²SCAN electronic permittivity of the perfect crystal (2 atoms): 3 s on 16 vCPUs (AMD EPYC).", "DD-PBE0 stresses of the perfect crystal, for its lattice, in the DFT code (2 atoms): 12 s on 16 vCPUs (AMD EPYC).", "DD-PBE0 single point, with a search for lower electronic states, in the DFT code, 6 runs (145 to 217 atoms): 43 to 63 s each on one H100.", "PBEsol stresses of the perfect crystal, for its lattice, in the DFT code (2 atoms): 3 s on 16 vCPUs (AMD EPYC).", "PBEsol single point, with a search for lower electronic states, in the DFT code, 5 runs (144 to 145 atoms): 440 to 1,332 s each on 8 vCPUs (AMD EPYC 9755).", "r²SCAN single point, with a search for lower electronic states, in the DFT code, 5 runs (144 to 217 atoms): 262 to 2,534 s each on 16 vCPUs (AMD EPYC 9755, Intel Xeon 6975P-C, Intel Xeon Platinum 8259CL).", "HSE06 single point, with a search for lower electronic states, in the DFT code (144 atoms): 957 s on 32 vCPUs (AMD EPYC 9755).", "DD-PBE0 single point, with a search for lower electronic states, in the DFT code (144 atoms): 921 s on 32 vCPUs (Intel Xeon 6975P-C).", "r²SCAN band edges of the perfect crystal (2 atoms): 3 s on 16 vCPUs (AMD EPYC).", "HSE06 band edges of the perfect crystal (2 atoms): 4 s on 16 vCPUs (AMD EPYC).", "DD-PBE0 band edges of the perfect crystal (2 atoms): 6 s on 16 vCPUs (AMD EPYC).", "PBEsol band edges of the perfect crystal (2 atoms): 3 s on 16 vCPUs (AMD EPYC).", "r²SCAN relaxations of forms, paths and saddles in the DFT code, 5 runs (217 atoms): 297 to 2,431 s each on 16 vCPUs (AMD EPYC 9755, Intel Xeon 6975P-C, Intel Xeon Platinum 8488C).", "r²SCAN relaxations of forms, paths and saddles in the DFT code, in which at least one calculation stopped for want of memory, 3 runs: 773 to 3,488 s each on 16 vCPUs (AMD EPYC 9755, Intel Xeon Platinum 8375C, Intel Xeon Platinum 8488C).", "r²SCAN relaxations of forms, paths and saddles in the DFT code, 3 runs (217 atoms): 402 to 1,936 s each on 32 vCPUs (AMD EPYC 9755).", "PBEsol single point, with a search for lower electronic states, in the DFT code, 2 runs (217 atoms): 451 to 655 s each on 16 vCPUs (AMD EPYC 9755, Intel Xeon 6975P-C).", "r²SCAN single point, with a search for lower electronic states, in the DFT code, in which at least one calculation stopped for want of memory: 536 s on 16 vCPUs (Intel Xeon 6975P-C).", "r²SCAN single point, with a search for lower electronic states, in the DFT code (216 atoms): 373 s on 32 vCPUs (Intel Xeon 6975P-C).", "HSE06 single point, with a search for lower electronic states, in the DFT code (216 atoms): 42 s on one H200.", "DD-PBE0 single point, with a search for lower electronic states, in the DFT code (216 atoms): 54 s on one H200.", "PBEsol single point, with a search for lower electronic states, in the DFT code (216 atoms): 14 s on one H100."]}